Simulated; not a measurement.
{"fragment": "W(CH3)6", "formula": "WC6H18", "covered_by": "I*, 6 in the cell, or 4.8 a nm²", "face": "tetragonal WSi₂(112)", "about": "Part of a network of reactions for the thermal atomic layer deposition of WSi2 on itself. The slab was cut from the crystal at rev-vdW-DF2's lattice (a = 3.226, c = 7.858 Å), and is 8.4 Å thick, with its lowest 57% of atoms held and Si outermost. In rev-vdW-DF2 it had the lowest surface energy of 19 endings of 9 low-index faces that aren't polar, each in its smallest cell, at chemical potentials midway between those of the film's equilibria with its two neighbouring solids. In rev-vdW-DF2's tests of this slab with Cl, CO and an adatom, a finer k-mesh than the energies' moved an energy of adsorption by up to 0.005 eV (0.3%), a wider cell (where the site was the same) by 0.04 eV (2.4%), and more held layers by 0.09 eV (5.5%), where the percentages are of those energies' mean size. Its outer atoms shift off their symmetric places, in patterns that lie within 0.02 eV a cell of one another. The film is taken to be this form of the crystal, though it may grow in another, or be amorphous.", "method": "Plane-wave PAW DFT in our DFT code. rev-vdW-DF2 made the structures and vibrations, from starts that learned potentials proposed, and r²SCAN+rVV10, optB88-vdW and RPBE are single points on those structures. optB88-vdW is close kin to rev-vdW-DF2, so their agreement shows little. RPBE has no dispersion, so it binds large fragments too weakly, to the slab and to each other. A star marks what is adsorbed. Energies are electronic, with no zero-point energy unless they say so. PET-MAD ran with D3 dispersion. The slab is W24Si60, with its lowest 48 atoms held, in a cell of 1.24 nm² by 30 Å, with a dipole correction. Its k-mesh is 2×2 shifted for structures and 3×3 for energies, which are extrapolated from a Gaussian smearing of 0.2 eV. Each energy had a search for lower electronic states. rev-vdW-DF2's also tested for a magnet, and the other methods have spin only where it found one. In a bond or a structure the slab's atoms are marked (s) and the layer's (l), and z is from the slab's highest atom under the layer alone. Atoms count as bonded within 1.22 times the sum of their covalent radii plus 0.1 Å, and hollows of different stacking aren't told apart. Wavenumbers are with the slab held still, so by the reduced mass the stretch of a bond to one of its atoms is too low, by up to about half where that atom is much the lighter. The layer is held still too, so the stretch of a heavy atom's bond to one of its light atoms can be several times too low. The layer's copies are spectators, and whatever the equation names is added to them. Every structure has that same count, which stay whole on the slab but are arranged anew, and its energy is taken against the layer alone, as its own search arranged it, which needn't be the lowest way. What is added can squeeze the spectators into the rest of a small cell, which can cost more than on a wide face at this coverage. Only a metal atom that is added, bare or in a complex, may bond to spectators, and not if one of its ligands is their like. Any other bond to one counts as another species, and so as another step. Whether such a layer would form, or last at a process's temperature, isn't tested here.", "the_layer_alone_in_rev-vdW-DF2": {"copies_by_their_bonds": {"I to 1 Si": 6}}, "known_errors": ["Against 9 binding energies of H, O and small molecules on Ru, Rh and Ir, derived from measurements, the mean absolute error was 0.33 eV (29% of the mean size) in rev-vdW-DF2, 0.49 (43%) in r²SCAN+rVV10, 0.33 (29%) in optB88-vdW and 0.29 (25%) in RPBE. In rev-vdW-DF2, all of them were too strong. RPBE's error is mostly that of NH₃ and two alkanes, which it binds too weakly or not at all. In rev-vdW-DF2, 7 differences between them of over 0.2 eV (0.61 on average) were 25% off, and 100% had the right sign. So rev-vdW-DF2 missed our pass mark (0.2 eV and 25%, with differences under 50% off and 85% right in sign). Trends between faces are barely tested. No measured case had a halogen, a precursor or a large ligand, or was on Mo or a compound.", "In all 26 whole reactions that were checked against tabulated enthalpies (of metal halides, carbonyls and RuO₄), all four methods put the way from the gaseous precursor to the film too far uphill, by a mean 1.6 to 1.9 eV a molecule (47% to 57% of the mean size). Their spread doesn't show this error, and how it's shared among the steps is unknown.", "That check is of clean faces. Among spectators only two values were checked, water's binding among O on Ru and CO's barrier to burning among O on Rh (with 0.44 of a layer, against the measured 0.5), and the mean absolute error was 0.18 eV (20% of the mean size) in rev-vdW-DF2, 0.33 (37%) in r²SCAN+rVV10, 0.18 (21%) in optB88-vdW and 0.27 (30%) in RPBE. These are too few for a pass.", "A lower arrangement may exist. A fragment that is no step's reactant has seldom had such a start.", "Of 161 random states and tops on covered faces, a search twice as long from another seed found one lower by over 0.1 eV for 29 (18%), by 1.12 eV at most, and only a higher one for 25. It found one for 1 of the 2 that had none.", "In 14 random cases with no spin in the narrower cells, VASP's r²SCAN+rVV10 gave the saddles' heights over their two ends within 0.008 eV of this program's on average (1.0% of their mean size), and 0.04 eV at worst."], "search": "The learned potential PET-MAD relaxed 56 starts, and then 32 changes to the lowest. The starts brought the free molecule down onto the layer or into a hole in it, or took its poses from the clean face, so a lower form may lie behind a barrier. Some were set aside, as it broke up (3 starts). Another learned potential relaxed the lowest again. DFT relaxed 5 of the proposed structures.", "reaction": "W(CH3)6(g) → W(CH3)6*", "its_energy_eV": {"covered": {"rev-vdW-DF2": -0.37, "r²SCAN+rVV10": -0.43, "optB88-vdW": -0.52, "RPBE": 0.18, "range": "0.70 eV, 187% of their mean size (0.15 eV without RPBE)", "signs": "differ, but only by RPBE's"}, "clean": {"rev-vdW-DF2": -0.59, "r²SCAN+rVV10": -0.6, "optB88-vdW": -0.73, "RPBE": 0.37}}, "rise_from_the_clean_face_eV": {"rev-vdW-DF2": 0.22, "r²SCAN+rVV10": 0.17, "optB88-vdW": 0.21, "RPBE": -0.2, "range": "0.42 eV, 210% of their mean size (0.05 eV without RPBE)", "signs": "differ, but only by RPBE's"}, "in_rev-vdW-DF2": {"bonded": "it lies clear of the slab", "bonded_on_the_clean_face": "no bond to the slab", "bonds_to_the_slab_Å": "none, and the nearest contact is 4.94 Å", "own_bonds_Å": {"W1–C2": 2.19, "W1–C6": 2.19, "W1–C10": 2.12, "W1–C14": 2.13, "W1–C18": 2.19, "W1–C22": 2.12}, "bader_charge_e": -0.02, "bader_charges_e": {"W1": 2.0, "C2": -0.26, "C6": -0.27, "C10": -0.38, "C14": -0.38, "C18": -0.27, "C22": -0.37}, "work_function_eV": {"the_layer_alone": 5.3, "with_it": 5.38}, "wavenumbers_cm-1": "15 20 27 42 46 59 87 110 122 146 207 209 216 218 225 233 286 291 359 365 396 435 437 488 489 492 540 574 603 608 638 642 673 724 726 730 806 808 810 1157 1160 1172 1176 1178 1218 1356 1366 1368 1373 1377 1383 1391 1393 1398 1417 1427 1431 2889 2895 2901 2904 2909 2913 2971 2973 2980 2980 2985 2992 3020 3027 3033 3033 3036 3048", "to_the_nearest_spectators_Å": ["H7–I(l) 3.21", "H19–I(l) 3.37", "H16–I(l) 3.43"], "structure_Å": "W1 0.00 0.00 6.64; C2 0.48 -1.12 8.45; H3 -0.45 -1.67 8.70; H4 0.67 -0.41 9.27; H5 1.31 -1.83 8.39; C6 2.18 -0.18 6.60; H7 2.56 0.13 5.61; H8 2.54 0.56 7.34; H9 2.60 -1.16 6.85; C10 -1.53 -0.31 5.19; H11 -1.18 -0.58 4.19; H12 -2.28 -1.05 5.52; H13 -2.03 0.68 5.13; C14 0.64 1.86 5.83; H15 -0.29 2.46 5.79; H16 1.02 1.75 4.80; H17 1.39 2.42 6.42; C18 0.35 -2.05 5.94; H19 0.60 -1.96 4.87; H20 -0.60 -2.61 6.02; H21 1.14 -2.62 6.44; C22 -1.27 0.87 8.10; H23 -1.90 0.17 8.67; H24 -0.70 1.48 8.82; H25 -1.92 1.55 7.52; I(l) 2.04 -0.36 2.48; I(l) -1.18 -3.56 2.49; I(l) -1.23 2.90 2.48"}, "run_times": ["a search for a fragment's layers with the learned potential PET-MAD (102 atoms): 2,948 s on 16 vCPUs (AMD EPYC).", "anneals by molecular dynamics, and relaxations with a learned potential, and not DFT (90 atoms): 122 s on one shared H100.", "relaxations with a learned potential, and not DFT, 2 runs (90 to 115 atoms): 1 to 2 s each on one shared H100.", "rev-vdW-DF2 relaxation of a slab in our DFT code, 8 runs (90 to 115 atoms): 98 to 549 s each on 16 vCPUs (AMD EPYC, Intel Xeon).", "rev-vdW-DF2 single point on a slab in our DFT code, with a search for lower electronic states, 4 runs (90 to 115 atoms): 22 to 386 s each on 16 vCPUs (AMD EPYC, Intel Xeon).", "a search for a fragment's poses with the learned potential PET-MAD (109 atoms): 964 s on 16 vCPUs (AMD EPYC).", "a search for a fragment's poses among spectators with the learned potential PET-MAD (115 atoms): 530 s on 16 vCPUs (Intel Xeon).", "r²SCAN+rVV10 single point on a slab in our DFT code, with a search for lower electronic states, 2 runs (90 to 115 atoms): 190 to 423 s each on 16 vCPUs (AMD EPYC, Intel Xeon).", "optB88-vdW single point on a slab in our DFT code, with a search for lower electronic states, 2 runs (90 to 115 atoms): 42 to 92 s each on 16 vCPUs (AMD EPYC).", "RPBE single point on a slab in our DFT code, with a search for lower electronic states, 2 runs (90 to 115 atoms): 43 to 46 s each on 16 vCPUs (AMD EPYC).", "rev-vdW-DF2 force constants of an adsorbate by finite differences in our DFT code, 5 runs (115 atoms): 516 to 946 s each on 16 vCPUs (AMD EPYC, Intel Xeon)."]}